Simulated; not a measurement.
{"formula": "BiOBr", "space_group": "P4/nmm", "property": "the optical frequencies, with the atoms that move in each", "method": {"name": "lattice dynamics at Γ, starting from the crystal as relaxed in r²SCAN0", "program": "our DFT code", "run_in": "r²SCAN0", "as_run": ["Our DFT code calculated the vibrations at Γ by perturbation theory in r²SCAN0, for the relaxed crystal."], "in_general": "The harmonic frequencies at the zone centre of the primitive cell are calculated in the ground state's own method and magnetic order, for a metal or an insulator. They leave out the longitudinal shift, anharmonicity and the rest of the zone, so they can't show that a crystal is stable. Against 15 or more crystals' measurements, r²SCAN's and HSE06's highest frequency was typically 2 or 3% off, more if soft. Our DFT code gives the force constants, or VASP the forces on displaced atoms, from which our own scripts take them. The scripts impose the crystal's symmetry and the acoustic sum rule, and find the modes."}, "notes": ["Our DFT code calculated the vibrations at Γ by perturbation theory in r²SCAN0, for the relaxed crystal."], "structure": {"origin_choice": 2, "cell": {"a": 3.899, "c": 8.526}, "sites": [["Bi", "2c", 0.25, 0.25, 0.1444], ["O", "2a", 0.75, 0.25, 0], ["Br", "2c", 0.25, 0.25, 0.6707]], "relaxed_in": "r²SCAN0", "starting_structure": "a measured one from the Crystallography Open Database"}, "values": {"lowest_optical_vibration_at_Γ_in_cm⁻¹": 51, "highest_vibration_at_Γ_without_the_longitudinal_shift_in_cm⁻¹": 502}, "notes_on_the_results": {"notes": ["Optical vibrations at Γ in cm⁻¹, each with the element that has the largest share of its kinetic energy: 51 (×2, 69% Br), 60 (×2, 89% Bi), 81 (×2, 89% Br), 110 (86% Br), 110 (73% Br), 171 (86% Bi), 263 (×2, 94% O), 398 (100% O), 441 (×2, 100% O), 502 (94% O). In a polar crystal these are the transverse frequencies.", "Each element's frequency in cm⁻¹, if one of its atoms moved in every primitive cell, all in step, with the other atoms held, as a root mean square over sites and directions: Bi 96, O 391 and Br 89. That leaves out the forces between an atom and its own copies, the nearest 3.9 Å away, so an atom that moved alone could be far faster. The root mean square of all the frequencies at Γ, with the three acoustic ones as zero, is 238 cm⁻¹."]}, "run_times": {"this_calculation": ["Our DFT code, r²SCAN0 DFPT Γ-point phonons with their ground state (6 atoms, 128 k-points): 2.8 min on 32 vCPUs (AMD EPYC)."]}}